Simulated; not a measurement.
{"formula": "La2PtCu", "space_group": "P2_1/m", "property": "Bader charges", "method": {"name": "r²SCAN, with Bader's analysis of the density", "program": "our DFT code", "known_error": "In our tests on over 100 crystals, our DFT code's and VASP's mean charges of an element differed by 0.01 e in the median, and by about 0.3 e at most, in perchlorates, where our DFT code's match a calculation with all the electrons."}, "notes": ["Sites are numbered by element in the order of the structure's list, and are given only where an element's atoms differ by 0.05 e or more.", "A Bader charge is not an oxidation state: in a salt it's usually smaller, and in an alloy it also counts how the atoms share the space.", "Our own script averages the atoms' charges, and gives any maximum of the density on a bond between two like atoms of a non-metal or metalloid to those atoms.", "Electrons between the atoms, as in an electride, count as an atom's unless the density has a maximum there.", "The values leave out spin–orbit coupling."], "caution": "The crystal's structure or ground state is in some doubt; see the notes after the results.", "structure": {"cell": {"a": 5.942, "b": 4.548, "c": 7.94, "beta": 109.74}, "sites": [["La", "2e", 0.2278, 0.25, 0.4355], ["La", "2e", 0.2319, 0.25, 0.9298], ["Pt", "2e", 0.6599, 0.25, 0.2889], ["Cu", "2e", 0.6519, 0.25, 0.7882]], "relaxed_in": "r²SCAN", "starting_structure": "a calculated one from the Alexandria database"}, "values": {"mean_charges_e": {"La": 1.36, "Pt": -1.8, "Cu": -0.92}, "charges_of_unlike_sites_e": {"La1": 1.39, "La2": 1.33}, "mean_basin_volumes_Å3": {"La": 23.8, "Pt": 30.5, "Cu": 22.8}}, "ground_state": {"method": "r²SCAN", "program": "our DFT code", "energy_above_hull_meV_per_atom": 10, "magnetic_order": "none"}, "notes_on_the_results": {"notes": ["The remaining notes are on the crystal's structure and ground state.", "Learned potentials relaxed some other structures of this formula and put them higher, and DFT didn't calculate them, so one may still be lower."]}, "run_times": {"this_property": ["Our DFT code, r²SCAN single point with Bader charges (8 atoms, 490 k-points): 17 s on 16 vCPUs (AMD EPYC)."]}}